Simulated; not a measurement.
{"property": "hyperfine couplings of a paramagnetic defect, as ESR and ENDOR would see them", "host": "SiGe, ordered as zinc blende (the real alloy is random)", "formula": "SiGe", "defect": "a vacancy of Si", "symbol": "v_Si", "charge": -3, "spin_S": "1/2", "method": "Every coupling is calculated by DFT, and not measured, in the plane-wave PAW program VASP 6.6.1 (a patched build), with the tensors as in Szász, Hornos, Marsman and Gali (Phys. Rev. B 88, 075202). Each is under its method's name: the screened hybrid HSE06; DD-PBE0, an unscreened hybrid with a share of 1/ε∞ = 0.081 of exact exchange (with ε∞ from HSE06 in our DFT code); the meta-GGA r²SCAN; or the GGA PBEsol. With less exact exchange a trapped carrier tends to spread further. The cell has 216 sites, on r²SCAN's lattice from our DFT code, with the Γ point alone, a cutoff of 280 eV and the PAW files Ge_GW and Si_GW. The starting structure and the spin came from an earlier search over sites, shapes and spins, in r²SCAN and HSE06 in our DFT code. HSE06 relaxed it at that spin, aiming at forces under 0.05 eV/Å. Each method was then made self-consistent at that one structure and spin, from HSE06's orbitals. To show the one k-point's error, which is probably smaller in the hybrids, PBEsol was also run on a 2×2×2 Monkhorst–Pack mesh. It leaves out the frozen core's polarisation at Ge and Si. No quadrupole coupling is given for Ge, as the field gradient there depends too much on the PAW file or on spin–orbit coupling. The calculation is scalar-relativistic, with no spin–orbit coupling, and so has no g shift and no orbital term. It has no vibrations either. Nuclear spins, moments and abundances are from EasySpin's table, after Stone (IAEA INDC(NDS)-0658 and 0650).", "lab_check": "For nuclei other than transition-metal guests' own, the method passed its check against 73 measured couplings of 45 centres: HSE06's median error in a coupling's size was 7%, with 65 within 30%. DD-PBE0's was 7%, r²SCAN's 10% and PBEsol's 19%. HSE06's median error in 16 measured quadrupole couplings' sizes was 8%, and 58 of 71 centres had the point group of their source's model. Signs weren't checked, and many of the measured values were read from abstracts or from others' tables. Another 8 measured centres have no finished calculation.", "known_error": "In tests in HSE06 on a few centres, the largest coupling of the atom with the most spin changed by up to 7% in a cell twice as large (5 centres, in SiC, AlN, Si₃N₄ and HfO₂), by up to 3% with a higher cutoff and finer grids (9 centres), and by under 1% when relaxed further (10). In the first two of those tests, weaker couplings changed by up to 11% and 6%. All of those were at the Γ point. For five more centres in smaller cells of InGaZnO₄, In₂O₃ and ZnO, three of them at a mean-value point, the higher cutoff and finer grids changed none by over 4%. In narrower gaps the spin reaches further, and the errors are larger: for Se⁺ in Si, in PBEsol, 512 sites on a mesh changed the nearest Si's coupling by about 20%, and a weaker one by over a factor of two. Each PAW file was tested on a few small radicals or free ions, against all-electron X2C in PySCF in the same functional, with the coupling's operator by our own code. Each isotope below has VASP's error in a for the worst test with s-like spin, and for the worst with pure p or d spin, whose a comes from polarisation alone, where there was such a test. Those errors are percentages of the all-electron HSE06 value, and a positive one lies on the side away from zero. With p or d spin, much of r²SCAN's and PBEsol's difference from HSE06 in a is this error in the core's treatment, so b and the atoms' spins compare the functionals more fairly. The field gradients weren't tested in that way. Quadrupole couplings of B, Zn, Ga, Ge and In may be somewhat off. Searching 61 defects again, with three times the random moves, found a lower state at 7 of their 183 stable charges (4%).", "definitions": "Couplings are for H = S·A·I, with the state's whole spin S, and include the sign of the isotope's magnetic moment. The isotropic part a is the contact term. The axial part b is half of the dipolar principal value of largest size, so an axial tensor has a + 2b along its axis and a − b across it. At g = 2, 28.0 MHz splits a line by 1 mT. Vzz is the electric field gradient's principal value of largest size, and η is |Vxx − Vyy|/|Vzz|. In the methods other than HSE06, b and Vzz are from the principal values whose axes lie nearest to HSE06's. An atom's spin is the net spin, in electrons, of all the space that is nearer to it than to any other atom, so a vacancy's is shared among its neighbours. The parts by angular momentum are those within its PAW sphere, which misses much of a diffuse orbital and can take in some of a neighbour's. Places are in Å from the defect's middle. They and the axes are in the Cartesian frame of the primitive cell below. A small v is a vacancy.", "structure_in_HSE06": {"in_words": "A 4-fold site of Si is empty.", "atoms_as_element_x_y_z_spin": ["Ge 1.15 -1.15 1.15 0.01", "Ge 1.19 1.16 -1.16 0.01", "Ge -1.27 -1.15 -1.13 0.20", "Ge -1.27 1.14 1.15 0.20"]}, "spin_on_all_atoms_by_element": {"HSE06": {"Ge": 0.61, "Si": 0.39}, "DD-PBE0": {"Ge": 0.58, "Si": 0.42}, "r²SCAN": {"Ge": 0.59, "Si": 0.41}, "PBEsol": {"Ge": 0.54, "Si": 0.46}, "PBEsol on the mesh": {"Ge": 0.58, "Si": 0.42}}, "isotopes": {"⁷³Ge": {"I": "9/2", "γ/2π_MHz/T": -1.49, "Q_barn": -0.19, "natural_abundance_percent": 7.73, "tests_on_radicals": {"with s-like spin": {"all_electron_a_in_HSE06_MHz": -209, "VASP's_error_percent": {"HSE06": 1, "r²SCAN": -2, "PBEsol": 1}}, "with pure p spin": {"all_electron_a_in_HSE06_MHz": -60.2, "VASP's_error_percent": {"HSE06": -3, "r²SCAN": -14, "PBEsol": 0}}, "VASP's_error_in_b_in_HSE06_percent": 1}}, "²⁹Si": {"I": "1/2", "γ/2π_MHz/T": -8.465, "natural_abundance_percent": 4.6832, "tests_on_radicals": {"with s-like spin": {"all_electron_a_in_HSE06_MHz": -416, "VASP's_error_percent": {"HSE06": 1, "r²SCAN": -5, "PBEsol": 2}}, "with pure p spin": {"all_electron_a_in_HSE06_MHz": -145, "VASP's_error_percent": {"HSE06": 3, "r²SCAN": -15, "PBEsol": 8}}, "VASP's_error_in_b_in_HSE06_percent": -1}}}, "about_the_shells": "No symmetry was imposed on the runs. The approximate point group has those of the crystal's operations that keep the nearby atoms within 0.07 Å (0.2 Å in a flexible network, if its bonds match), and the main spins and their couplings within 15%, in HSE06 or on a mesh if one was run. Spins and tensors are averaged over it, since the supercell and its k-point often have less symmetry than the defect. Where they split like nuclei by more than that, the group found is too low. A shell is the nuclei of one element that lie about as far from the defect's middle and whose principal values match within about 5% of the largest, by symmetry or by chance. Its values are their mean, and its place, neighbours and axis are those of one of them. Only the defect's own atoms, those with the most spin and the most strongly coupled are given, and none that lies nearly as close to the defect's image in the next cell. The values are for one frozen structure, whose spin can be gathered on fewer atoms than ESR finds. A real centre that hops or tunnels between like distortions shows their average, and one on another of the host's sites may differ.", "approximate_point_group": "C2v", "shells": [{"nucleus": "⁷³Ge", "count": 2, "role": "the one with the most spin in HSE06", "place_Å": "-1.27 1.14 1.15", "neighbours": "3 Si at 2.43 to 2.47 Å", "spin_on_each_atom": {"HSE06": 0.201, "DD-PBE0": 0.172, "r²SCAN": 0.187, "PBEsol": 0.135, "PBEsol on the mesh": 0.145}, "spin_in_its_sphere_in_HSE06": {"s": 0.056, "p": 0.077}, "isotropic_a_MHz": {"HSE06": -207, "DD-PBE0": -178, "r²SCAN": -190, "PBEsol": -147, "PBEsol on the mesh": -135}, "axial_b_MHz": {"HSE06": -8.08, "DD-PBE0": -6.78, "r²SCAN": -7.69, "PBEsol": -5.07, "PBEsol on the mesh": -5.6}, "principal_values_in_HSE06_MHz": [-223, -200, -198], "axis_of_b_in_HSE06": "-0.58 0.58 0.58"}, {"nucleus": "²⁹Si", "count": 2, "place_Å": "-0.03 -2.66 -2.66", "from_the_nearest_atom_with_the_most_spin_Å": 2.47, "neighbours": "4 Ge at 2.41 to 2.47 Å", "spin_on_each_atom": {"HSE06": 0.069, "DD-PBE0": 0.064, "r²SCAN": 0.067, "PBEsol": 0.054, "PBEsol on the mesh": 0.05}, "spin_in_its_sphere_in_HSE06": {"s": 0.006, "p": 0.021, "d": 0.002}, "isotropic_a_MHz": {"HSE06": -56.0, "DD-PBE0": -47.0, "r²SCAN": -56.8, "PBEsol": -35.9, "PBEsol on the mesh": -41.1}, "axial_b_MHz": {"HSE06": -7.18, "DD-PBE0": -6.56, "r²SCAN": -6.89, "PBEsol": -5.61, "PBEsol on the mesh": -4.71}, "principal_values_in_HSE06_MHz": [-70.4, -49.8, -47.8], "axis_of_b_in_HSE06": "0.58 -0.57 -0.57"}, {"nucleus": "²⁹Si", "count": 2, "place_Å": "-0.01 -5.52 -5.52", "from_the_nearest_atom_with_the_most_spin_Å": 6.32, "neighbours": "4 Ge at 2.40 to 2.42 Å", "spin_on_each_atom": {"HSE06": 0.017, "DD-PBE0": 0.016, "r²SCAN": 0.017, "PBEsol": 0.013, "PBEsol on the mesh": 0.015}, "spin_in_its_sphere_in_HSE06": {"s": 0.001, "p": 0.006}, "isotropic_a_MHz": {"HSE06": -11.5, "DD-PBE0": -10.7, "r²SCAN": -14.2, "PBEsol": -9.6, "PBEsol on the mesh": -11.8}, "axial_b_MHz": {"HSE06": -2.19, "DD-PBE0": -2.14, "r²SCAN": -2.21, "PBEsol": -1.67, "PBEsol on the mesh": -1.49}, "principal_values_in_HSE06_MHz": [-15.9, -9.52, -9.18], "axis_of_b_in_HSE06": "-0.43 0.64 0.64"}, {"nucleus": "⁷³Ge", "count": 2, "caution": "Some of these results are doubtful; see the notes after them.", "place_Å": "-1.36 4.10 4.10", "from_the_nearest_atom_with_the_most_spin_Å": 4.18, "neighbours": "4 Si at 2.41 to 2.43 Å", "spin_on_each_atom": {"HSE06": 0.03, "DD-PBE0": 0.028, "r²SCAN": 0.029, "PBEsol": 0.023, "PBEsol on the mesh": 0.025}, "spin_in_its_sphere_in_HSE06": {"s": 0.003, "p": 0.015, "d": 0.001}, "isotropic_a_MHz": {"HSE06": -11.5, "DD-PBE0": -8.91, "r²SCAN": -11.0, "PBEsol": -4.22, "PBEsol on the mesh": -9.49}, "axial_b_MHz": {"HSE06": -1.72, "DD-PBE0": -1.59, "r²SCAN": -1.67, "PBEsol": -1.34, "PBEsol on the mesh": -1.26}, "principal_values_in_HSE06_MHz": [-15.0, -9.98, -9.65], "axis_of_b_in_HSE06": "-0.54 0.59 0.59", "notes_on_the_results": {"caution": ["Between the one k-point and the mesh, PBEsol differs by over a third in this shell's largest hyperfine coupling, so every method is rough there."]}}, {"nucleus": "²⁹Si", "count": 4, "caution": "Some of these results are doubtful; see the notes after them.", "place_Å": "2.73 0.08 -2.71", "from_the_nearest_atom_with_the_most_spin_Å": 4.47, "neighbours": "4 Ge at 2.40 to 2.44 Å", "spin_on_each_atom": {"HSE06": 0.01, "DD-PBE0": 0.01, "r²SCAN": 0.012, "PBEsol": 0.01, "PBEsol on the mesh": 0.014}, "spin_in_its_sphere_in_HSE06": {"s": 0.001, "p": 0.004}, "isotropic_a_MHz": {"HSE06": -7.69, "DD-PBE0": -6.33, "r²SCAN": -9.88, "PBEsol": -4.68, "PBEsol on the mesh": -10.2}, "axial_b_MHz": {"HSE06": -1.57, "DD-PBE0": -1.64, "r²SCAN": -1.68, "PBEsol": -1.57, "PBEsol on the mesh": -1.77}, "principal_values_in_HSE06_MHz": [-10.8, -6.17, -6.08], "axis_of_b_in_HSE06": "-0.54 0.51 0.67", "notes_on_the_results": {"caution": ["Between the one k-point and the mesh, PBEsol differs by over a third in this shell's largest hyperfine coupling, so every method is rough there."]}}, {"nucleus": "²⁹Si", "count": 4, "place_Å": "-5.54 -5.54 0.00", "from_the_nearest_atom_with_the_most_spin_Å": 6.23, "neighbours": "4 Ge at 2.40 Å", "spin_on_each_atom": {"HSE06": 0.008, "DD-PBE0": 0.009, "r²SCAN": 0.009, "PBEsol": 0.009, "PBEsol on the mesh": 0.008}, "spin_in_its_sphere_in_HSE06": {"s": 0.001, "p": 0.003}, "isotropic_a_MHz": {"HSE06": -6.76, "DD-PBE0": -7.26, "r²SCAN": -7.67, "PBEsol": -7.03, "PBEsol on the mesh": -5.85}, "axial_b_MHz": {"HSE06": -0.98, "DD-PBE0": -0.97, "r²SCAN": -0.97, "PBEsol": -0.82, "PBEsol on the mesh": -0.93}, "principal_values_in_HSE06_MHz": [-8.72, -5.93, -5.63], "axis_of_b_in_HSE06": "0.61 0.56 -0.56"}, {"nucleus": "⁷³Ge", "count": 4, "place_Å": "-4.14 4.14 1.37", "from_the_nearest_atom_with_the_most_spin_Å": 4.16, "neighbours": "4 Si at 2.40 to 2.41 Å", "spin_on_each_atom": {"HSE06": 0.017, "DD-PBE0": 0.017, "r²SCAN": 0.017, "PBEsol": 0.016, "PBEsol on the mesh": 0.016}, "spin_in_its_sphere_in_HSE06": {"s": 0.002, "p": 0.009, "d": 0.001}, "isotropic_a_MHz": {"HSE06": -6.37, "DD-PBE0": -6.2, "r²SCAN": -6.67, "PBEsol": -5.63, "PBEsol on the mesh": -5.04}, "axial_b_MHz": {"HSE06": -1.01, "DD-PBE0": -0.99, "r²SCAN": -1.03, "PBEsol": -0.88, "PBEsol on the mesh": -0.93}, "principal_values_in_HSE06_MHz": [-8.4, -5.44, -5.28], "axis_of_b_in_HSE06": "-0.54 0.58 0.62"}, {"nucleus": "²⁹Si", "count": 4, "place_Å": "-2.74 -2.73 -0.02", "from_the_nearest_atom_with_the_most_spin_Å": 2.43, "neighbours": "4 Ge at 2.40 to 2.43 Å", "spin_on_each_atom": {"HSE06": 0.022, "DD-PBE0": 0.022, "r²SCAN": 0.019, "PBEsol": 0.022, "PBEsol on the mesh": 0.023}, "spin_in_its_sphere_in_HSE06": {"p": 0.003, "d": 0.002}, "isotropic_a_MHz": {"PBEsol": -5.5, "PBEsol on the mesh": -8.61}, "axial_b_MHz": {"HSE06": -1.57, "DD-PBE0": -1.56, "r²SCAN": -1.44, "PBEsol": -1.46, "PBEsol on the mesh": -1.65}, "principal_values_in_HSE06_MHz": [-6.83, -2.66, -1.55], "axis_of_b_in_HSE06": "0.49 0.73 -0.48"}], "agreement_between_methods": {"about": "Each is against HSE06. The overlap is 1 − Σ|s − s′|/Σ(|s| + |s′|) over all atoms, and is 1 where their spins are the same. The counts and the mean are over the shells above that have a principal value of 5 MHz or more in HSE06, and the mean is of the changes' sizes, in the principal value whose axis lies nearest to that of HSE06's largest.", "DD-PBE0": {"overlap_of_the_atoms'_spins": 0.93, "shells_with_the_same_sign_of_a": "8 of 8", "same_strongest_shell": true, "mean_change_in_the_largest_principal_value_percent": 13}, "r²SCAN": {"overlap_of_the_atoms'_spins": 0.95, "shells_with_the_same_sign_of_a": "8 of 8", "same_strongest_shell": true, "mean_change_in_the_largest_principal_value_percent": 9}, "PBEsol": {"overlap_of_the_atoms'_spins": 0.82, "shells_with_the_same_sign_of_a": "8 of 8", "same_strongest_shell": true, "mean_change_in_the_largest_principal_value_percent": 25}}, "host_crystal": {"space_group": "F-43m", "primitive_cell_Å": ["2.7734 -2.7734 0.0000", "-2.7734 0.0000 -2.7734", "2.7734 2.7734 0.0000"], "supercell_matrix": [[3, 6, 3], [3, 0, 3], [3, 0, -3]], "nearest_image_Å": 16.6}, "run_times": ["a rough start in PBEsol or PBEsol+U, an HSE06 relaxation, and the couplings in HSE06 and then in the three other methods, and in PBEsol on a mesh, in VASP (215 atoms): 5,809 s on 32 vCPUs (AMD EPYC)."]}